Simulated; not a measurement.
{"formula": "Pd2MnAl", "space_group": "Fm-3m", "property": "relaxed structure and formation energy", "method": {"name": "r²SCAN", "program": "dft", "known_error": "On magnetic metals in our tests, it missed measured formation enthalpies by 0.08 eV per atom and volumes by 2% on average. Its competing phases and elements may have used any of our builds. Put on one zero, their energies agreed within 0.13 meV per atom in nine of ten, but about one magnetic run in fifty ended in another state."}, "notes": ["A learned potential took the relaxation's first steps, and DFT finished it. No distortion of lower symmetry was looked for, except any that an order of spins or orbitals brings, so the crystal may be unstable against one.", "The hull is built from a list of measured and predicted phases of these elements, in the same method. Most of those were relaxed by a learned potential and then loosely by DFT, which in a few left the potential's cell as it was.", "In our tests the cohesive energies of 22 transition metals missed by 0.4 eV per atom on average, and a compound carries its elements' errors in proportion.", "The states at the Fermi level are averaged over about 0.1 eV.", "Our list of phases has no other structure of this formula, so none was compared.", "r²SCAN can give a metal moments that are too large, or that the real one lacks, and can choose the wrong order."], "caution": "Some of these results are doubtful; see the notes after them.", "values": {"formation_energy_eV_per_atom": -0.719, "energy_above_hull_meV_per_atom": 17, "cohesive_energy_eV_per_atom": 4.47, "band_gap_eV": 0.0, "states_at_fermi_level_per_eV_per_atom": 0.41, "unenhanced_sommerfeld_coefficient_mJ_per_K2_per_mol_of_atoms": 0.97, "density_g_per_cm3": 8.41, "volume_Å3_per_atom": 14.54, "magnetic_order": "ferromagnetic", "kind_of_order_is_decided_in_this_method": false, "net_moment_μB_per_formula_unit": 4.37, "dimensions_of_bonding": 3, "is_polar": false, "nearest_neighbours_Å": {"Pd–Al": 2.66, "Pd–Mn": 2.66}, "neighbours": {"Pd": "4 Mn at 2.66 Å, 4 Al at 2.66 Å and 6 Pd at 3.08 Å", "Mn": "8 Pd at 2.66 Å and 6 Al at 3.08 Å", "Al": "8 Pd at 2.66 Å and 6 Mn at 3.08 Å"}, "lowest_mixture_of_other_formulas": [{"formula": "PdAl", "space_group": "P2_13", "share_of_atoms": 0.5, "formation_energy_eV_per_atom": -0.926, "structure_is_from": "the Materials Project"}, {"formula": "MnPd", "space_group": "P4/mmm", "share_of_atoms": 0.5, "formation_energy_eV_per_atom": -0.544, "structure_is_from": "the Materials Project"}], "energy_above_that_mixture_meV_per_atom": 17}, "structure": {"cell": {"a": 6.151}, "sites": [["Pd", "8c", 0.25, 0.25, 0.25], ["Mn", "4a", 0, 0, 0], ["Al", "4b", 0.5, 0.5, 0.5]], "relaxed_in": "r²SCAN", "before_relaxation": {"source": "a guess, made by putting other elements into a known structure and scaling its cell", "space_group": "I4/mmm", "cell": {"a": 4.086, "c": 6.751}, "sites": [["Pd", "4d", 0, 0.5, 0.25], ["Mn", "2a", 0, 0, 0], ["Al", "2b", 0, 0, 0.5]]}}, "notes_on_the_results": {"notes": ["The crystal's relaxation began in space group I4/mmm with 4 atoms in the primitive cell, and ended within 0.03 Å of the higher symmetry of space group Fm-3m.", "The formation energy is relative to fcc Pd (ferromagnetic in r²SCAN, unlike the real metal; the moments lower that metal by about 10 meV per Pd atom), antiferromagnetic δ-Mn (lower in r²SCAN than its usual form) and fcc Al.", "The relaxed crystal is itself among the listed phases, one from the Materials Project, and the Materials Project or the COD lists a sample in that entry's space group, which needn't be the relaxed crystal's.", "The magnetic order is undecided, since the lowest states are too close to rank with confidence."]}, "run_times": {"relaxation_and_ground_state": ["The learned potential PET-OMat, first guess at the structure, which DFT may not use (4 atoms): 7 s on 4 vCPUs (AMD EPYC).", "r²SCAN single point, 10 runs (spin-polarised): from 5 s (4 atoms, 144 k-points) to 50 s (16 atoms, 128 k-points, light settings) on 4 vCPUs (Intel Xeon), summing to 3.3 min.", "r²SCAN single point (16 atoms, 1,024 k-points, spin-polarised): 50 s on 16 vCPUs (Intel Xeon).", "r²SCAN relaxation, 2 runs (4 atoms, 9×9×9 k-mesh, spin-polarised): 27 s (4 steps) and 41 s (8 steps) on 4 vCPUs (Intel Xeon).", "r²SCAN relaxation, 7 runs (spin-polarised): from 21 s (4 atoms, 15×15×15 k-mesh, 4 steps) to 96 s (16 atoms, 1,024 k-points, 4 steps) on 16 vCPUs (Intel Xeon), summing to 5.7 min.", "r²SCAN single point with band energies (4 atoms, 16×16×16 k-mesh, bands at 307 k-points, spin-polarised): 18 s on 16 vCPUs (AMD EPYC).", "Together these used 2.1 vCPU-hours."]}}